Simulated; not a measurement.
{"formula": "CuGaO2", "space_group": "R-3m", "property": "relaxed structure and ground state", "method": {"name": "B3LYP", "program": "dft", "in_general": "The crystal is relaxed with density functional theory in a plane-wave PAW code, using B3LYP, a hybrid functional that was fitted to molecules, with a fifth of exact exchange, with spin. DFT starts from a learned potential's guess (PET-MAD or PET-OMat) where that lies near the starting structure, and from the starting structure too where the guess goes far. A few collinear magnetic orders are tried wherever a moment survives, and the relaxation keeps the starting symmetry unless such an order lowers it. All this is at 0 K, for perfectly ordered crystals, without zero-point energy, spin–orbit coupling, a Hubbard U or long-range dispersion forces. Here r²SCAN relaxes each crystal first and searches its magnetic orders. B3LYP then relaxes it again on a coarser k-mesh, and its energy is corrected to the usual mesh by the change that r²SCAN shows between the two. In HSE06, where we tested it, that leaves an error of about 2 meV per atom in an insulator, and up to 20 in a metal. Where both functionals give a crystal no moments and a gap of over 0.15 eV, and r²SCAN shows that the coarser mesh displaces its structure, that is corrected in the same way."}, "values": {"volume_Å3_per_atom": 11.33, "density_g_per_cm3": 6.06, "formation_energy_eV_per_atom": -1.501, "band_gap_eV": 2.67, "least_direct_gap_eV": 3.9, "magnetic_order": "none"}, "structure": {"cell": {"a": 3.017, "c": 17.242}, "sites": [["Cu", "3a", 0, 0, 0], ["Ga", "3b", 0, 0, 0.5], ["O", "6c", 0, 0, 0.1084]], "relaxed_in": "B3LYP", "starting_structure": "a calculated one from the Materials Project", "before_relaxation": {"space_group": "R-3m", "cell": {"a": 2.971, "c": 17.187}, "sites": [["Cu", "3a", 0, 0, 0], ["Ga", "3b", 0, 0, 0.5], ["O", "6c", 0, 0, 0.1078]]}}, "notes_on_the_results": {"notes": ["Relaxed CuGaO₂: space group R-3m, 4 atoms in the primitive cell, 11.33 Å³ per atom, 6.06 g/cm³", "Neighbours: Cu has 2 O at 1.87 Å (180° apart). Ga has 6 O at 2.01 Å [GaO₆ octahedron, angles 83 to 97°]. O has 1 Cu at 1.87 Å and 3 Ga at 2.01 Å. The shortest Cu–Cu distance is 3.02 Å, Ga–Ga 3.02 Å and Cu–Ga 3.36 Å.", "Formation energy: −1.501 eV per atom, from fcc Cu (space group Fm-3m), α-Ga (space group Cmce) and O₂ molecules.", "Magnetism: no moments.", "r²SCAN had relaxed the crystal to 10.89 Å³ per atom.", "Band gap (B3LYP): 2.67 eV, indirect, from a point near k = (0.21, 0.4, 1) to Γ. The least direct gap is 3.90 eV, at Γ. On this structure r²SCAN's gap is 1.13 eV, and its least direct gap is 1.98 eV. Here k is in the reciprocal axes of the conventional cell."]}, "run_times": {"this_calculation": ["The learned potential PET-MAD, first guess at the structure, which DFT may not use (4 atoms): 10 s on 4 vCPUs (AMD EPYC).", "r²SCAN single point, 4 runs (4 atoms): from 3 s (1,323 k-points) to 6 s (864 k-points) on 4 vCPUs, summing to 17 s.", "r²SCAN relaxation (4 atoms, 256 k-points, 4 steps): 4 s on 4 vCPUs (AMD EPYC).", "B3LYP relaxation (4 atoms, 196 k-points, 6 steps): 34 s on 16 vCPUs (AMD EPYC).", "r²SCAN single point with band energies, 2 runs (4 atoms, 256 k-points): 2 s (bands at 14 k-points) and 4 s (bands at 151 k-points) on 4 vCPUs (AMD EPYC).", "B3LYP single point with band energies, 2 runs (4 atoms, 432 k-points, bands at 1 k-point): 21 to 22 s each on 16 vCPUs (AMD EPYC).", "Together these used 23 vCPU-minutes."]}}